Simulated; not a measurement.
{"formula": "CdO", "space_group": "Fm-3m", "property": "barrier to an ion's migration", "of": {"ion": "O", "charge": -2, "mechanism": "vacancy", "path": "the easiest"}, "method": {"name": "r²SCAN in a supercell, on paths from nudged elastic bands in the learned potential PET-MAD", "program": "The DFT code, with UPET 0.3.1 and ASE 3.30 for the paths", "known_error": "For doubly charged ions in crystals without moments we have compared only four barriers with measurements, which plain r²SCAN missed by 0.1 to 0.3 eV, three of them too low."}, "notes": ["The barrier is the least energy, above the lowest form of one isolated vacancy, at which the hops that were found join into an endless path. The energy to make the vacancy, its binding to other defects, and zero-point motion are left out.", "The potential's own values, the neighbours at the saddle and the size corrections come from structures that the learned potential PET-MAD relaxed and DFT didn't. The potential was trained on r²SCAN, and has no notion of charge.", "Each energy has its own size correction, for the strain between the defect and its periodic copies, which the potential finds in a cell of 324 atoms. By a sum over point charges, the charge's interaction with its copies makes the barrier too high by about 0.9 eV divided by the static permittivity, which wasn't calculated.", "Fixed settings of the search for hops, unless a run says otherwise: BFGS relaxes the defect's forms to 0.015 eV/Å or for 150 steps, whichever comes first. A band starts with 5 to 9 images between its ends, and has springs of 1 eV/Å² and the improved tangent. FIRE moves it to 0.3 eV/Å or for 25 steps, and then, with its top image climbing and looser limits for the others, to 0.04 eV/Å or for 80 steps. A band that passes a resting place is split there. A top image that hasn't settled is then moved on its own, by BFGS. A hop is given up if its ends relax to other places, if over 0.12 eV/Å is left on its top image, or if an atom jumps over 2.2 Å between images. In a larger cell BFGS relaxes each form and saddle to 0.01 eV/Å or for 110 steps, with a saddle kept from moving along its band. Any band still running 120 minutes into the search is stopped, and so is any relaxation at 180 minutes.", "Fixed settings of DFT's correction of a hop: it takes up to 10 quasi-Newton steps, which start from the potential's force constants and move no atom over 0.2 Å. They end once the next is predicted to change the energy by under 0.02 eV, or 0.06 after the last that is allowed, and that change is added. A saddle whose first forces reach 0.15 eV/Å (rms) is also tested by a step off it, if any step is left.", "The remaining notes are on the crystal's structure and ground state.", "The gap of an oxide of Zn, Cd, In or tetravalent Sn in r²SCAN is often half the real one."], "caution": "Some of these results are doubtful; see the notes after them.", "structure": {"cell": {"a": 4.706}, "sites": [["Cd", "4a", 0, 0, 0], ["O", "4b", 0.5, 0.5, 0.5]], "relaxed_in": "r²SCAN", "starting_structure": "a measured one from the Crystallography Open Database"}, "values": {"barrier_eV": 1.3, "path_crosses_the_crystal": "in all three directions", "hops_calculated_in_DFT": [{"between": "two O sites", "length_Å": 3.33, "direction": "along ⟨110⟩", "saddle_above_the_lowest_form_eV": 1.3}], "neighbours_of_the_moving_ion": {"at_the_limiting_saddle": "4 Cd at 2.05 to 2.36 Å and 2 O at 2.73 Å", "nearest_other_atom_there": "Cd at 3.32 Å", "nearest_Cd_there_had_they_not_moved": "1.74 to 2.48 Å", "nearest_Cd_when_it_is_on_its_lattice_site": "6 at 2.35 Å"}, "size_correction_in_the_barrier_eV": -0.04, "by_the_learned_potential_alone": {"barrier_eV": 1.49, "energies_along_the_limiting_hop_without_size_correction_eV": [0.0, 0.37, 1.2, 1.53, 1.21, 0.38, 0.0], "limiting_hop_bows_by_Å": 0.5}}, "ground_state": {"method": "r²SCAN", "program": "dft", "energy_above_hull_meV_per_atom": 0, "magnetic_order": "none"}, "notes_on_the_results": {"notes": ["The supercell has 54 atoms and repeats every 10.0 Å, with the crystal's lattice held. The vacancy is made by removing O²⁻, against a uniform background charge, so no polaron goes with it. The crystal's gap is too narrow to tell whether the vacancy keeps that charge, or passes some of it to the bands.", "For the saddle, DFT's energy is that of a structure which the potential relaxed and DFT didn't, since DFT's forces on it were already small.", "On the potential's vacancy and saddle, r²SCAN found forces of 0.08 eV/Å (rms). Relaxing the vacancy in r²SCAN moved atoms by up to 0.04 Å. That took 1 step for the vacancy.", "In the supercell the potential has 1.53 eV for the saddle that limits its own easiest path, and on the same structures, with no atom moved, a second potential, PET-OMat, has 1.59 eV.", "The search follows a limited number of forms and hops, and can miss a lower path. Of 2 candidate hops, 1 was followed to a saddle.", "The remaining notes are on the crystal's structure and ground state.", "Learned potentials relaxed some other structures of this formula and put them higher, and DFT didn't calculate them, so one may still be lower."]}, "run_times": {"this_property": ["The learned potential PET-MAD, relaxations and nudged elastic bands for a vacancy's hops (53 atoms, at least 1 path, minima and saddles relaxed again with 323 atoms): 67 s on 16 vCPUs (AMD EPYC).", "The learned potential PET-MAD, finite-difference Hessian to precondition DFT's steps, 2 runs (53 atoms): 35 to 38 s each on 4 vCPUs (AMD EPYC).", "r²SCAN single point, 3 runs (53 atoms, 5×5×5 k-mesh, charged cell): 19 to 58 s each on 16 vCPUs (AMD EPYC), summing to 96 s.", "Together these used 48 vCPU-minutes."]}}